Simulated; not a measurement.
{"formula": "YPaS3", "space_group": "Pnma", "property": "altermagnetism and spin splitting", "method": {"name": "r²SCAN", "program": "dft", "known_error": "Its classing of a given order agreed with a second analysis for all 137 antiferromagnets in our tests, so it is as sure as the calculated order and structure."}, "notes": ["The values leave out spin–orbit coupling.", "The remaining notes are on the crystal's structure and ground state.", "Few compounds of Pa have been made, so a missing competing phase is likelier than usual.", "A partly filled 5f shell has several states in r²SCAN, and a calculation can end in one that is up to 0.1 eV per atom above the lowest, with another gap and another ranking of the magnetic orders.", "The moments on protactinium are the spins alone, without the orbital moment, which opposes the spin and is usually as large or larger. The real moments on protactinium, and their order, may be quite different, or they may vanish.", "r²SCAN puts the filled 5f levels of protactinium too high and the empty ones too low, which can close a gap.", "r²SCAN can give a metal moments that are too large, or that the real one lacks, and can choose the wrong order."], "caution": "Some of these results are doubtful; see the notes after them.", "structure": {"cell": {"a": 7.406, "b": 3.891, "c": 15.083}, "sites": [["Y", "4c", 0.2393, 0.25, 0.0446], ["Pa", "4c", 0.377, 0.25, 0.7936], ["S", "4c", 0.1236, 0.25, 0.4317], ["S", "4c", 0.3439, 0.25, 0.2217], ["S", "4c", 0.4907, 0.25, 0.6074]], "relaxed_in": "r²SCAN", "starting_structure": "a calculated one from the Alexandria database"}, "values": {"is_altermagnet": false, "largest_spin_moment_within_a_sphere_μB": 1.01, "best_other_order_less_best_altermagnet_meV_per_magnetic_atom": -0.2}, "ground_state": {"method": "r²SCAN", "program": "dft", "energy_above_hull_meV_per_atom": 21, "magnetic_order": "antiferromagnetic"}, "notes_on_the_results": {"notes": ["In the calculated order, spins are parallel out to 3.89 Å, and opposed in all of the Pa–Pa pairs at 3.93 Å and in all at 5.53 Å. The real crystal's pattern can be another.", "It isn't an altermagnet, since an inversion takes one spin's atoms to the other's, which makes the two spins' bands the same at every k-point. Of the orders that were searched, the best altermagnet lies within 4 meV per Pa of it, which is too close to rank. That compares the best order of each sort on the structure and k-points of the search's rougher runs, and so leaves out what each gains by relaxing. The two oppose about the same shares of the near pairs of spins, so a list of orders by those shares may show them as one."]}}